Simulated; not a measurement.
{"formula": "BiMn2O5", "space_group": "Pbam", "property": "relaxed structure and ground state", "method": {"name": "LDA", "program": "dft", "in_general": "The crystal is relaxed with density functional theory in a plane-wave PAW code, using LDA, the local density approximation, with spin. DFT starts from a learned potential's guess (PET-MAD or PET-OMat) where that lies near the starting structure, and from the starting structure too where the guess goes far. A few collinear magnetic orders are tried wherever a moment survives, and the relaxation keeps the starting symmetry unless such an order lowers it. All this is at 0 K, for perfectly ordered crystals, without zero-point energy, spin–orbit coupling, a Hubbard U or long-range dispersion forces.", "caveats": ["Spin–orbit coupling, which is left out, may narrow or close this gap. In our tests on 266 insulators with bismuth, pooled over methods from PBE and r²SCAN to hybrids and G₀W₀, it took 0.45 eV off the gap in the median, and up to 1.7.", "Its PAW files were made for PBE, and in tests two programs' LDA formation energies typically differed by 0.01 eV per atom, and by 0.02 in oxides."]}, "caution": "Some of these results are doubtful; see the notes after them.", "values": {"volume_Å3_per_atom": 10.86, "density_g_per_cm3": 7.62, "formation_energy_eV_per_atom": -1.821, "band_gap_eV": 0.43, "least_direct_gap_eV": 0.45, "magnetic_order": "antiferromagnetic", "net_spin_moment_μB_per_formula_unit": 0.0, "largest_atomic_spin_moment_μB": 2.73}, "structure": {"cell": {"a": 7.313, "b": 8.456, "c": 5.621}, "sites": [["Bi", "4g", 0.1488, 0.3295, 0], ["Mn", "4e", 0, 0, 0.2611], ["Mn", "4h", 0.1011, 0.646, 0.5], ["O", "4f", 0, 0.5, 0.2856], ["O", "4g", 0.1565, 0.0522, 0], ["O", "4h", 0.1533, 0.0696, 0.5], ["O", "8i", 0.1059, 0.7962, 0.2565]], "relaxed_in": "LDA", "starting_structure": "a measured one from the Crystallography Open Database", "before_relaxation": {"space_group": "Pbam", "cell": {"a": 7.54, "b": 8.534, "c": 5.766}, "sites": [["Bi", "4g", 0.1597, 0.3357, 0], ["Mn", "4e", 0, 0, 0.262], ["Mn", "4h", 0.093, 0.646, 0.5], ["O", "4f", 0, 0.5, 0.281], ["O", "4g", 0.147, 0.075, 0], ["O", "4h", 0.147, 0.082, 0.5], ["O", "8i", 0.114, 0.824, 0.25]]}}, "measured": ["Measured at an unlisted temperature: a = 7.540 Å, b = 8.534 Å and c = 5.766 Å (Niizeki and Wachi, Zeitschrift für Kristallographie 127, 173, 1968; COD 9008146). The relaxed volume is 6.3% smaller. In the measured cell, the relaxed fractional coordinates put every atom within 0.25 Å of its measured place. One Mn atom's 5 nearest O in the measured crystal lie at a mean of 2.01 Å, and in the relaxed one the same atoms lie at a mean of 1.88 Å. Either the calculation or the measurement may be at fault, since published coordinates are often much less sure than the cell."], "notes_on_the_results": {"notes": ["Relaxed BiMn₂O₅: space group Pbam, 32 atoms in the primitive cell, 10.86 Å³ per atom, 7.62 g/cm³", "Neighbours: Bi has 8 O at 2.32 to 2.58 Å. Mn1 has 6 O (2 at 1.85, 2 at 1.89 and 2 at 1.91 Å) [MnO₆ octahedron, angles 80 to 97°]. Mn2 has 5 O (2 at 1.87, 2 at 1.88 and 1 at 1.91 Å) [MnO₅ square pyramid]. O1 and O2 have 2 Mn at 1.88 to 1.91 Å (100° apart) and 2 Bi at 2.35 to 2.42 Å. O3 has 3 Mn (2 at 1.85 and 1 at 1.91 Å). O4 has 2 Mn at 1.87 and 1.89 Å (127° apart) and 2 Bi at 2.32 and 2.58 Å. The shortest Mn–Mn distance is 2.69 Å, Bi–Mn 3.29 Å and Bi–Bi 3.61 Å.", "DFT ends in this structure both from the starting structure and from a learned potential's guess.", "Formation energy: −1.821 eV per atom, from rhombohedral Bi (space group R-3m), α-Mn (space group I-43m) and O₂ molecules.", "Magnetism: antiferromagnetic, with no net moment. Spins are parallel out to 2.69 Å, and opposed in all of the Mn2–Mn2 pairs at 2.88 Å and in all of the Mn1–Mn1 pairs at 2.94 Å. The moments within atomic spheres, whose radii are about 0.4 of each atom's shortest bond and so grow with it, are Mn1 ±2.03; Mn2 ±2.73 and ±2.66; O4 ±0.04 and 0.00 μB.", "This is the lowest state found from 51 collinear starts. On the structure relaxed from parallel spins, rougher runs with fewer k-points give the states these energies in meV per Mn, by the share of pairs that are opposed: this order (none of Mn1–Mn1 at 2.74 Å, all of Mn2–Mn2 at 2.89 Å, all of Mn1–Mn1 at 2.92 Å, half of Mn1–Mn2 at 3.35 Å and all at 3.51 Å), −124; none of Mn1–Mn1 at 2.74 Å, none of Mn2–Mn2 at 2.89 Å, all of Mn1–Mn1 at 2.92 Å, all of Mn1–Mn2 at 3.35 Å and all at 3.51 Å, −114; none of Mn1–Mn1 at 2.74 Å, none of Mn2–Mn2 at 2.89 Å, none of Mn1–Mn1 at 2.92 Å, all of Mn1–Mn2 at 3.35 Å and all at 3.51 Å, −104; all of Mn1–Mn1 at 2.74 Å, all of Mn2–Mn2 at 2.89 Å, none of Mn1–Mn1 at 2.92 Å, half of Mn1–Mn2 at 3.35 Å and half at 3.51 Å, −94; parallel, 0. With each relaxed and with the full k-points, this state lies 146 meV per Mn below parallel spins. The list leaves out further states, from −99 up. In the list, the state at 0 is a metal.", "By our own fit to the orders' energies, the couplings compete. So a non-collinear order, which this search leaves out, may be lower on the undistorted crystal, although this order's distortion can make up for that.", "This order shifts atoms by up to 0.01 Å, which is averaged out in the structure above. Before that averaging, Mn1 has 6 O at 1.84 to 1.91 Å.", "Band gap (LDA): 0.43 eV, indirect. The least direct gap is 0.45 eV. That is in the zone of the magnetic cell, which is twice as large as the crystal's primitive cell and folds its bands. Spin–orbit coupling, which is left out, may narrow or close this gap. In our tests on 266 insulators with bismuth, pooled over methods from PBE and r²SCAN to hybrids and G₀W₀, it took 0.45 eV off the gap in the median, and up to 1.7."], "on_the_method": {"caveats": ["By our own fit to the orders' energies, the couplings compete. So a non-collinear order, which this search leaves out, may be lower on the undistorted crystal, although this order's distortion can make up for that."]}}, "run_times": {"this_calculation": ["The learned potential PET-OMat, first guess at the structure, which DFT may not use (32 atoms): 13 s on 4 vCPUs (AMD EPYC).", "LDA single point, 13 runs (32 atoms): from 16 s (60 k-points, light settings) to 90 s (60 k-points, spin-polarised, light settings) on 4 vCPUs (AMD EPYC), summing to 10 min.", "LDA single point, 48 runs (spin-polarised): from 7 s (32 atoms, 72 k-points, light settings) to 2.7 min (64 atoms, 64 k-points) on 16 vCPUs, summing to 24 min.", "LDA relaxation, 9 runs: from 32 s (32 atoms, 120 k-points, 8 steps) to 3.2 min (64 atoms, 32 k-points, spin-polarised, 7 steps) on 16 vCPUs, summing to 15 min.", "LDA single point with band energies, 2 runs (64 atoms, 64 k-points, spin-polarised): 2.0 min (bands at 15 k-points) and 3.7 min (bands at 55 k-points) on 16 vCPUs.", "Together these used 12 vCPU-hours."]}}